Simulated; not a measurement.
{"formula": "MgPt2Zn2Ga2", "space_group": "R-3m", "property": "Bader charges", "method": {"name": "r²SCAN, with Bader's analysis of the density", "program": "our DFT code", "known_error": "In our tests on over 100 crystals, our DFT code's and VASP's mean charges of an element differed by 0.01 e in the median, and by about 0.3 e at most, in perchlorates, where our DFT code's match a calculation with all the electrons."}, "notes": ["A Bader charge is not an oxidation state: in a salt it's usually smaller, and in an alloy it also counts how the atoms share the space.", "Our own script averages the atoms' charges, and gives any maximum of the density on a bond between two like atoms of a non-metal or metalloid to those atoms.", "Electrons between the atoms, as in an electride, count as an atom's unless the density has a maximum there.", "The values leave out spin–orbit coupling."], "values": {"mean_charges_e": {"Mg": 1.65, "Pt": -1.6, "Zn": 0.43, "Ga": 0.36}, "mean_basin_volumes_Å3": {"Mg": 5.4, "Pt": 24.3, "Zn": 13.7, "Ga": 14.9}}, "structure": {"cell": {"a": 4.328, "c": 20.558}, "sites": [["Mg", "3a", 0, 0, 0], ["Pt", "6c", 0, 0, 0.2588], ["Zn", "6c", 0, 0, 0.1347], ["Ga", "6c", 0, 0, 0.3993]], "relaxed_in": "r²SCAN", "starting_structure": "a calculated one from the Alexandria database"}, "ground_state": {"method": "r²SCAN", "program": "our DFT code", "energy_above_hull_meV_per_atom": 23, "magnetic_order": "none"}, "run_times": {"this_property": ["Our DFT code, r²SCAN single point with Bader charges (7 atoms, 864 k-points): 21 s on 4 vCPUs (AMD EPYC)."]}}